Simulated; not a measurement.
{"formula": "BaPtPbH2", "space_group": "P6_3/mmc", "property": "band gap", "method": {"name": "HSE06, without phonons or spin–orbit coupling", "program": "dft", "known_error": "In our tests HSE06 closed several narrow gaps, of up to 0.3 eV, and an optical one of 0.75 eV. A zero can also be false where the real crystal has a lower symmetry."}, "notes": ["The remaining notes are on the crystal's structure and ground state.", "r²SCAN can give a metal moments that are too large, or that the real one lacks, and can choose the wrong order."], "structure": {"cell": {"a": 4.867, "c": 9.442}, "sites": [["Ba", "2a", 0, 0, 0], ["Pt", "2c", "1/3", "2/3", 0.25], ["Pb", "2d", "1/3", "2/3", 0.75], ["H", "4f", "1/3", "2/3", 0.0735]], "relaxed_in": "r²SCAN", "starting_structure": "a calculated one, made by putting other elements into a structure from the Materials Project or the Crystallography Open Database and relaxing it with the learned potential PET-OMat"}, "values": {"band_gap_eV": 0.0, "sizes_of_the_largest_moments_within_atomic_spheres_μB": {"Pb": 0.11}}, "ground_state": {"method": "r²SCAN", "program": "dft", "energy_above_hull_meV_per_atom": 36, "band_gap_eV": 0.0, "band_gap_with_spin_orbit_eV": 0.0, "magnetic_order": "ferromagnetic", "kind_of_order_is_decided_in_this_method": false}, "notes_on_the_results": {"notes": ["Neither spin has a gap at the Fermi level in HSE06.", "The remaining notes are on the crystal's structure and ground state.", "Spin–orbit coupling takes the ground state's density of states at the Fermi level from 0.25 to 0.30 per eV per atom."]}, "run_times": {"this_property": ["HSE06 single point with band energies (10 atoms, 108 k-points, bands at 5 k-points, spin-polarised): 83 s on 16 vCPUs (Intel Xeon).", "PBEsol+U single point (10 atoms, 18 k-points, spin-polarised): 10 s on 4 vCPUs (Intel Xeon).", "HSE06 single point (10 atoms, 108 k-points, spin-polarised): 56 s on 16 vCPUs (Intel Xeon).", "Together these used 38 vCPU-minutes."]}}